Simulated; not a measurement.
{"formula": "ErPdTl", "space_group": "P-62m", "property": "Bader charges", "method": {"name": "r²SCAN, with Bader's analysis of the density", "program": "our DFT code", "known_error": "In our tests on ten compounds of lanthanides with 4f in the core, our DFT code's charge on the lanthanide was 0.03 to 0.08 e higher than VASP's, and no other element's differed by more."}, "notes": ["Sites are numbered by element in the order of the structure's list, and are given only where an element's atoms differ by 0.05 e or more.", "A Bader charge is not an oxidation state: in a salt it's usually smaller, and in an alloy it also counts how the atoms share the space.", "Our own script averages the atoms' charges, and gives any maximum of the density on a bond between two like atoms of a non-metal or metalloid to those atoms.", "Electrons between the atoms, as in an electride, count as an atom's unless the density has a maximum there.", "The values leave out spin–orbit coupling.", "The remaining notes are on the crystal's structure and ground state.", "Er is calculated as trivalent, with its 4f electrons held in the core, so their moment and levels are left out. Its PAW file is pslibrary's, regenerated with an added f projector that was set by agreement with VASP.", "The ground state's values with spin–orbit coupling are our DFT code's without it, plus the changes that VASP finds in r²SCAN, since our DFT code can't add it with our PAW files that hold 4f electrons in the core."], "caution": "The crystal's structure or ground state is in some doubt; see the notes after the results.", "structure": {"cell": {"a": 7.827, "c": 3.647}, "sites": [["Er", "3f", 0.3995, 0, 0], ["Pd", "1a", 0, 0, 0], ["Pd", "2d", "1/3", "2/3", 0.5], ["Tl", "3g", 0.7278, 0, 0.5]], "relaxed_in": "r²SCAN", "starting_structure": "a measured one from the Crystallography Open Database"}, "values": {"mean_charges_e": {"Er": 1.62, "Pd": -1.1, "Tl": -0.52}, "charges_of_unlike_sites_e": {"Pd1": -0.73, "Pd2": -1.29}, "mean_basin_volumes_Å3": {"Er": 16.3, "Pd": 22.9, "Tl": 25.2}}, "ground_state": {"method": "r²SCAN", "program": "our DFT code", "energy_above_hull_meV_per_atom": 0, "magnetic_order_without_4f_moments": "none"}, "notes_on_the_results": {"notes": ["The remaining notes are on the crystal's structure and ground state.", "Learned potentials relaxed some other structures of this formula and put them higher, and DFT didn't calculate them, so one may still be lower."]}, "run_times": {"this_property": ["Our DFT code, r²SCAN single point with Bader charges (9 atoms, 686 k-points): 68 s on 4 vCPUs (AMD EPYC)."]}}